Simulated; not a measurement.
{"step": "CNH2* → NH2* + C*", "face": "Ru(0001)", "about": "Part of a network of reactions for the thermal atomic layer deposition of Ru on itself. The slab was cut from the crystal at rev-vdW-DF2's lattice (a = 2.711, c = 4.276 Å), and is 6.4 Å thick, with its lowest 50% of atoms held. In rev-vdW-DF2's tests of this slab with Cl, CO and an adatom, a finer k-mesh than the energies' moved an energy of adsorption by up to 0.01 eV (0.5%), a wider cell (where the site was the same) by 0.01 eV (0.6%), and more held layers by 0.07 eV (3.3%), where the percentages are of those energies' mean size.", "method": "Plane-wave PAW DFT in our DFT code. rev-vdW-DF2 made the structures and vibrations, from starts that learned potentials proposed, and r²SCAN+rVV10, optB88-vdW and RPBE are single points on those structures. optB88-vdW is close kin to rev-vdW-DF2, so their agreement shows little, and RPBE has no dispersion, so it binds large fragments too weakly. A star marks what is adsorbed. Each fragment is alone in its cell on a clean face, where a film that grows is crowded and rough. Energies are electronic, with no zero-point energy unless they say so. The slab is Ru64, with its lowest 32 atoms held, in a cell of 1.02 nm² by 22.5 Å, with a dipole correction. Its k-mesh is 2×2 shifted for structures and 3×3 shifted for energies, which are extrapolated from a Gaussian smearing of 0.2 eV. Each energy had a search for lower electronic states. rev-vdW-DF2's also tested for a magnet, and the other methods have spin only where it found one. Wavenumbers are with the slab held still, so by the reduced mass the stretch of a bond to one of its atoms is too low, by up to about half where that atom is much the lighter. Reactants and products are each at their lowest found, and apart, from runs that aren't among those timed here. Atoms count as bonded within 1.22 times the sum of their covalent radii plus 0.1 Å, and hollows of different stacking aren't told apart.", "search": "The learned potential PET-MAD began 18 scans and 40 guesses with the bonds half made, and refined the lowest, which it also tried at 24 other places. DFT tried 1 of the lowest paths, and a lower one may exist. Moves between sites and conformers are taken to be faster than the step. One calculator jumped between all these structures, which is the likely cause of any warning on its trajectory's energy.", "known_errors": ["Against 15 barriers of small molecules on Ru, Rh, Ir and NiAl, derived from measurements (three are those of functionals that match molecular beams, one of them RPBE), the mean absolute error was 0.41 eV (46% of the mean size) in rev-vdW-DF2, 0.50 (55%) in r²SCAN+rVV10, 0.35 (39%) in optB88-vdW and 0.16 (18%) in RPBE. On average rev-vdW-DF2 put the 7 from the gas 0.56 eV (77%) too low, the 5 splittings on the surface 0.29 eV (31%) too low and the 3 recombinations 0.28 eV (22%) too high. In rev-vdW-DF2, 29 differences between them of over 0.2 eV (0.87 on average) were 58% off, and 86% had the right sign. So rev-vdW-DF2 missed our pass mark (0.2 eV and 25%, with differences under 50% off and 85% right in sign). RPBE met it. Trends between faces are barely tested. No measured case had a halogen, a precursor or a large ligand, or was on Mo or a silicide.", "A random 162 steps were searched again on PET-MAD alone, about three times as hard and from another seed. In rev-vdW-DF2 its top was over 0.1 eV lower (about 14% of a typical barrier) in 24, and that much higher in 11. Only 10 of the lower ones were converged saddles that lead to the products, and those were at most 0.5 eV lower.", "As a test of the program alone, VASP made r²SCAN+rVV10 single points on the same structures for 1099 steps of smaller fragments without spin. Its barriers differed from our DFT code's by a mean 0.004 eV (0.6% of their mean size), and by at most 0.03."], "outcome": "The top is a saddle that was converged on DFT's forces, with a negative curvature along its mode. DFT relaxations from its two sides gave the structures before and after it. Those could stop at 0.05 eV/Å, so either may be a shelf and no true minimum.", "top_above_the_reactants_eV": {"rev-vdW-DF2": 1.39, "r²SCAN+rVV10": 1.43, "optB88-vdW": 1.35, "RPBE": 1.38, "range": "0.08 eV, 6% of their mean size (0.08 eV without RPBE)"}, "reaction_energy_eV": {"rev-vdW-DF2": -0.1, "r²SCAN+rVV10": -0.18, "optB88-vdW": -0.12, "RPBE": -0.03, "range": "0.15 eV, 140% of their mean size (0.08 eV without RPBE)", "signs": "too near zero to tell"}, "rates": {"about": "By transition-state theory, at kT/h over the highest in free energy of the top and the two sides, with no tunnelling, diffusion or count of equivalent paths. Where two fragments meet, a constant is per site, and is to be multiplied by both coverages. The adsorbate's atoms vibrate harmonically on a rigid slab, with imaginary modes and those under 50 cm⁻¹ raised to that, which understates the entropy of what is loosely bound.", "°C": [200, 300, 400], "forward": {"rev-vdW-DF2_zero_point_change_to_the_top_eV": -0.11, "rev-vdW-DF2_prefactor_over_the_top_at_300_°C_per_s": "2.2e+13", "log10_rate_constant_per_s": {"rev-vdW-DF2": [-0.4, 2.1, 3.9], "r²SCAN+rVV10": [-0.8, 1.7, 3.5], "optB88-vdW": [0.0, 2.4, 4.1], "RPBE": [-0.3, 2.2, 3.9], "range": [0.8, 0.7, 0.6], "range_without_RPBE": [0.8, 0.7, 0.6]}}, "backward": {"rev-vdW-DF2_zero_point_change_to_the_top_eV": -0.06, "rev-vdW-DF2_prefactor_over_the_top_at_300_°C_per_s": "2.2e+13", "log10_rate_constant_per_s": {"rev-vdW-DF2": [-1.9, 0.8, 2.7], "r²SCAN+rVV10": [-3.3, -0.3, 1.7], "optB88-vdW": [-1.9, 0.8, 2.8], "RPBE": [-1.2, 1.4, 3.2], "range": [2.1, 1.7, 1.5], "range_without_RPBE": [1.4, 1.1, 1.1]}}}, "in_rev-vdW-DF2": {"apart": {"CNH2*": "C to 3 Ru; N to 1 Ru", "C*": "C to 3 Ru", "NH2*": "N to 2 Ru"}, "along_the_path": {"before": {"eV_against_the_top_on_the_structures_mesh": -1.39, "parting_C1–N2_Å": 1.4, "bonded": "C to 3 Ru; N to 1 Ru"}, "top": {"eV_against_the_top_on_the_structures_mesh": 0.0, "parting_C1–N2_Å": 2.13, "bonded": "C to 3 Ru; N to 1 Ru"}, "after": {"eV_against_the_top_on_the_structures_mesh": -1.4, "parting_C1–N2_Å": 3.12, "bonded": "C to 3 Ru; N to 2 Ru"}}, "at_the_top": {"bonds_to_the_slab_Å": {"C1–Ru(s)": [1.92, 1.92, 2.02], "N2–Ru(s)": [2.05]}, "own_bonds_Å": {"N2–H3": 1.02, "N2–H4": 1.02}, "bader_charge_e": -0.72, "bader_charges_e": {"C1": -0.53, "N2": -0.95, "H3": 0.38, "H4": 0.38}, "work_function_eV": {"clean": 5.3, "with_it": 4.92}, "d_band_centre_of_the_bonded_atoms_when_clean_eV": -1.46, "largest_move_of_a_slab_atom_Å": 0.13, "wavenumbers_cm-1": "367i 93 311 357 373 492 536 552 703 1471 3389 3511", "structure_Å": "C1 0.00 0.00 1.10; N2 -0.01 1.89 2.09; H3 0.84 1.79 2.65; H4 -0.85 1.78 2.65; Ru(s) -1.44 -0.75 0.08; Ru(s) 1.44 -0.75 0.08; Ru(s) 0.00 1.71 0.04"}}, "run_times": ["a search for a fragment's poses with the learned potential PET-MAD (68 atoms): 105 s on 16 vCPUs (AMD EPYC).", "a search for a step's saddles with the learned potential PET-MAD (68 atoms): 708 s on 16 vCPUs (AMD EPYC).", "rev-vdW-DF2 search for a saddle and its ends in our DFT code, with the learned potential PET-MAD choosing the steps (68 atoms): 245 s on 16 vCPUs (AMD EPYC).", "rev-vdW-DF2 relaxation of a slab in our DFT code (64 atoms): 29 s on 16 vCPUs (AMD EPYC).", "rev-vdW-DF2 single point on a slab in our DFT code, with a search for lower electronic states, 3 runs (64 to 68 atoms): 16 to 310 s each on 16 vCPUs (AMD EPYC).", "r²SCAN+rVV10 single point on a slab in our DFT code, with a search for lower electronic states, 2 runs (64 to 68 atoms): 117 to 130 s each on 16 vCPUs (AMD EPYC).", "optB88-vdW single point on a slab in our DFT code, with a search for lower electronic states, 2 runs (64 to 68 atoms): 32 to 33 s each on 16 vCPUs (AMD EPYC).", "RPBE single point on a slab in our DFT code, with a search for lower electronic states, 2 runs (64 to 68 atoms): 24 to 34 s each on 16 vCPUs (AMD EPYC).", "rev-vdW-DF2 force constants of an adsorbate by finite differences in our DFT code (68 atoms): 235 s on 16 vCPUs (AMD EPYC)."]}